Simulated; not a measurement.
{"formula": "Hf2Pt2Sn", "space_group": "P4/mbm", "property": "Bader charges", "method": {"name": "r²SCAN, with Bader's analysis of the density", "program": "our DFT code", "known_error": "In our tests on over 100 crystals, our DFT code's and VASP's mean charges of an element differed by 0.01 e in the median, and by about 0.3 e at most, in perchlorates, where our DFT code's match a calculation with all the electrons."}, "notes": ["A Bader charge is not an oxidation state: in a salt it's usually smaller, and in an alloy it also counts how the atoms share the space.", "Our own script averages the atoms' charges, and gives any maximum of the density on a bond between two like atoms of a non-metal or metalloid to those atoms.", "Electrons between the atoms, as in an electride, count as an atom's unless the density has a maximum there.", "The values leave out spin–orbit coupling."], "structure": {"cell": {"a": 7.5, "c": 3.413}, "sites": [["Hf", "4g", 0.1664, 0.6664, 0], ["Pt", "4h", 0.3694, 0.8694, 0.5], ["Sn", "2b", 0, 0, 0.5]], "relaxed_in": "r²SCAN", "starting_structure": "a calculated one from the Open Quantum Materials Database"}, "values": {"mean_charges_e": {"Hf": 1.84, "Pt": -1.78, "Sn": -0.11}, "mean_basin_volumes_Å3": {"Hf": 13.2, "Pt": 23.3, "Sn": 22.9}}, "ground_state": {"method": "r²SCAN", "program": "our DFT code", "energy_above_hull_meV_per_atom": 159, "magnetic_order": "none"}, "notes_on_the_results": {"notes": ["The remaining notes are on the crystal's structure and ground state.", "Another structure of this formula, one built by analogy in space group P4_2/mnm, lies 45 meV per atom below the crystal."]}, "run_times": {"this_property": ["Our DFT code, r²SCAN single point with Bader charges (10 atoms, 450 k-points): 2.1 min on 4 vCPUs (Intel Xeon)."]}}